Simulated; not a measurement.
{"formula": "AuSbTe", "space_group": "P2_1/c", "property": "Mössbauer parameters", "of": {"nucleus": "197Au"}, "method": {"name": "r²SCAN+rVV10", "program": "dft", "known_error": "Those of linear gold(I) were 11 to 38% too small, and those of square-planar gold(III) up to 1.9 mm/s off, most of all where the measured one is near zero."}, "notes": ["Spin–orbit coupling is left out, which can move the gradients at and beside Au, Sb and Te. In our tests it moved some heavy elements' by next to nothing, and Bi's in Bi₂Se₃ by over half."], "caution": "The crystal's structure or ground state is in some doubt; see the notes after the results.", "values": {"sites": {"Au": {"isomer_shift_mm_per_s": null, "quadrupole_splitting_mm_per_s": 3.17, "Vzz_1e21_V_per_m2": 29.0, "asymmetry": 0.44, "Vzz_axis": "at 87° to its shortest bond (to Sb)"}}}, "structure": {"cell": {"a": 6.491, "b": 8.512, "c": 6.478, "beta": 101.37}, "sites": [["Au", "4e", 0.245, 0.011, 0.2368], ["Sb", "4e", 0.3719, 0.1144, 0.6316], ["Te", "4e", 0.1647, 0.6108, 0.336]], "relaxed_in": "r²SCAN+rVV10", "starting_structure": "a calculated one from the Alexandria database"}, "ground_state": {"method": "r²SCAN+rVV10", "program": "dft", "energy_above_hull_meV_per_atom": 39, "magnetic_order": "none"}, "notes_on_the_results": {"notes": ["The parameters are for atoms at rest. Velocities are for the γ ray of 77.3 keV. The splitting has the sign of eQVzz, for the ground level's tabulated quadrupole moment Q of +547 mb (Stone, IAEA, INDC(NDS)-0833, 2021).", "At Au the isomer shift comes out as +2.38 mm/s.", "By Löwdin's projections in the DFT code, Au's d orbitals hold 9.62 electrons, and dxy + dx²−y² − (dxz + dyz)/2 − dz² is −0.20, with z along the axis of Vzz. These counts move charge from anions to cations, so they compare only between sites with like neighbours, and to about 0.03 electron. A positive imbalance makes Vzz more positive, but uneven p orbitals, which aren't counted, often outweigh it.", "The isomer shift is against a source in Pt, from the density at the nucleus by a straight line that is fitted to the measured shifts of 12 sites. It misses those by nearly a fifth of their range, so the shift isn't given as a value.", "The remaining notes are on the crystal's structure and ground state.", "The crystal lies 39 meV per atom above another structure of this formula, one from OQMD in space group C2/c.", "The ground state's bands, in r²SCAN+rVV10, touch or overlap only slightly, and that functional can close a real gap."]}, "run_times": {"this_property": ["r²SCAN+rVV10 single point with electric field gradients (12 atoms, 512 k-points): 50 s on 16 vCPUs (Intel Xeon).", "r²SCAN+rVV10 single point with electric field gradients on a coarser k-mesh as a check (12 atoms, 240 k-points): 48 s on 4 vCPUs (Intel Xeon).", "r²SCAN+rVV10 single point (12 atoms, 120 k-points): 23 s on 16 vCPUs (Intel Xeon).", "Together these used 23 vCPU-minutes."]}}